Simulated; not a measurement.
{"formula": "YCrS3", "space_group": "Pnma", "property": "surface energy and band edges", "of": {"face": "(1 2 1)", "termination": "3 S, with S at 0.16 Å beneath it as cut"}, "method": {"name": "r²SCAN on a slab, with HSE06 for the band edges that are marked so", "program": "dft", "known_error": "Magnets with a gap are untested, and on ten faces of other crystals ionisation energies were on average 0.8 eV too low in r²SCAN and 0.4 eV off in HSE06, and up to 1.7 and 1.1 too low."}, "notes": ["The slab was started in the crystal's magnetic order, and no other was tried at the face.", "The band edges are the crystal's own, and leave out the face's states in the gap.", "The moments are sizes, for each element's outermost atoms, however deep those lie. Each is within a sphere whose radius is about 0.4 of its atom's shortest bond, so a change in that bond at the face changes the value by that alone.", "The cut breaks 10.1 Y–S (2.69 to 3.16 Å) and 6.8 Cr–S (2.41 to 2.45 Å) bonds per nm², for the two new faces together.", "The slab's atoms weren't shaken in DFT, so any distortion that orders the orbitals at the face may have been missed. In our tests with a U on six faces whose ions have a choice of orbitals, shaking lowered two surface energies, by 12 and 23%.", "The slab is bare and stoichiometric. A learned potential (PET-OMat) chose its cut and starting positions, from which r²SCAN relaxed it, with its middle held. A reconstruction may have been missed.", "The remaining notes are on the crystal's structure and ground state.", "r²SCAN can choose the wrong magnetic order, or give one to a crystal that really has none."], "caution": "The crystal's structure or ground state is in some doubt; see the notes after the results.", "values": {"surface_energy_J_per_m2": 0.8, "ionisation_energy_eV": 6.29, "electron_affinity_eV": 5.42, "ionisation_energy_hse06_eV": 6.6, "electron_affinity_hse06_eV": 5.25, "gap_at_face_eV": 0.29, "filled_surface_states_above_valence_top_eV": 0.58, "tensile_surface_stress_averaged_over_directions_N_per_m": 1.0, "outer_atoms_move_out_from_slab_middle_A": {"S": {"least": -0.15, "greatest": 0.04}}, "moment_within_spheres_of_topmost_atoms_μB": {"Cr": 2.67}, "their_moment_within_spheres_in_the_crystal_μB": {"Cr": 2.73}}, "structure": {"cell": {"a": 6.785, "b": 9.063, "c": 6.201}, "sites": [["Y", "4c", 0.1023, 0.25, 0.4594], ["Cr", "4a", 0, 0, 0], ["S", "4c", 0.4679, 0.25, 0.6268], ["S", "8d", 0.1876, 0.5582, 0.6778]], "relaxed_in": "r²SCAN", "starting_structure": "a calculated one from the Alexandria database", "slab": {"atoms": 120, "thickness_A": 19.3, "surface_cell": {"a": 9.19, "b": 12.91, "gamma": 93.7}}}, "ground_state": {"method": "r²SCAN", "program": "dft", "energy_above_hull_meV_per_atom": 19, "magnetic_order": "ferromagnetic", "kind_of_order_is_decided_in_this_method": false}, "notes_on_the_results": {"notes": ["Another cut of this face gives 0.85 J/m².", "The remaining notes are on the crystal's structure and ground state.", "The magnetic order is undecided, since the lowest states are too close to rank with confidence.", "The gap depends on the order: in r²SCAN and on the same k-points, another state, with opposed spins and no net moment, has a gap that is 0.23 eV wider.", "Without a U, the gap in r²SCAN of a compound with moments on an open d shell can be several times too narrow."]}, "run_times": {"this_property": ["The learned potential PET-OMat, first guess at the structure, which DFT may not use (20 atoms): 11 s on 4 vCPUs (AMD EPYC).", "The learned potential PET-OMat, screening and relaxations of candidate slabs, 4 runs: from 94 s (at most 96 atoms, 1 face) to 5.0 min (at most 96 atoms, 13 faces) on 16 vCPUs, summing to 11 min.", "r²SCAN relaxation in a fixed cell, 8 runs (spin-polarised, cell with vacuum): from 47 s (40 atoms, 12 k-points, 5 steps) to 4.2 min (120 atoms, 6 k-points, 5 steps) on 16 vCPUs (AMD EPYC), summing to 18 min.", "r²SCAN single point, 18 runs (spin-polarised): from 7 s (20 atoms, 100 k-points) to 7.0 min (60 atoms, 72 k-points, cell with vacuum) on 16 vCPUs (AMD EPYC), summing to 30 min.", "r²SCAN single point with band energies, 5 runs (spin-polarised): from 14 s (20 atoms, 64 k-points, bands at 1 k-point) to 7.1 min (120 atoms, 12 k-points, bands at 14 k-points, cell with vacuum) on 16 vCPUs (AMD EPYC), summing to 18 min.", "r²SCAN single point with band energies (20 atoms, 24 k-points, bands at 1 k-point, spin-polarised): 19 s on 4 vCPUs (AMD EPYC).", "HSE06 single point with band energies, 2 runs (20 atoms, 24 k-points, bands at 4 k-points, spin-polarised): 34 to 39 s each on 16 vCPUs (AMD EPYC).", "PBEsol+U single point, 6 runs (20 atoms, 8 k-points, spin-polarised): 11 to 12 s each on 4 vCPUs (AMD EPYC), summing to 69 s.", "PBEsol+U search for the lowest filling of the orbitals (20 atoms, 8 k-points, spin-polarised, light settings): 9 s on 4 vCPUs (AMD EPYC).", "HSE06 single point, 4 runs (spin-polarised, cell with vacuum): from 2.6 min (40 atoms, 6 k-points) to 15 min (80 atoms, 4 k-points) on 16 vCPUs (AMD EPYC), summing to 31 min.", "Together these used 29 vCPU-hours.", "These runs were for 5 cuts of its faces together."]}}